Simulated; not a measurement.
{"formula": "Sr2EuSbO6", "space_group": "P2_1/c", "property": "orbital make-up of the electronic states", "method": {"name": "r²SCAN, with Löwdin's projections of the states", "program": "our DFT code", "known_error": "In our tests on 61 crystals, our DFT code and VASP agreed within 0.05 eV on a centre and 1 point on a share nine times in ten, but another choice of orbitals often changes a share by 10 to 60% of itself, and typically moves a centre by 0.1 eV, or by 0.3 for an early metal's d and 0.7 for a metal's p."}, "notes": ["Our DFT code projects the states on free atoms' orbitals, made orthogonal by Löwdin's method, and our own script averages over energy, so counts and shares are approximate.", "A shell's centre is the mean energy of the middle 80% of its filled states, over all its element's atoms, and its marks are the means around their 10% and 90% points. Its count includes its share of the bonds, so a formally empty shell has one too.", "What a shell has below the lowest energy that is counted, as in the 2s bands of N, O and F, is left out, so its count can be short.", "Energies are from the valence-band top, and states are counted down to −12 eV, or −17 for Sb 5s. A shell may have gaps between its marks, so its centre is a mean and needn't be a level. Weight in a distant band can pull a mark far out, and the centre too.", "The shares of the highest filled and the lowest empty state are means over any states that are degenerate with them. Those within 0.3 eV can differ, since a flatter band nearby can outweigh that state.", "The rest of the states lies in shells that aren't named, such as most elements' outer s, or in no orbital, as between the atoms. Most metals' empty p shells aren't projected on, so their neighbours' counts and shares take in part of that weight.", "The empty d shell of Sr is projected on for the shares, and not for the counts.", "The d shells of Sr and Eu are wide enough to take in part of the neighbours' states, so their weight in the filled states can be too high.", "These states are calculated without spin–orbit coupling, which would split Eu 4f and Sb 5p.", "The remaining notes are on the crystal's structure and ground state.", "r²SCAN puts Eu's filled 4f levels too high, which narrows the gap of a compound of divalent Eu or closes it, and its volume can be 5% too small. It also binds trivalent Eu too weakly, by about 0.6 eV for each Eu atom beyond its usual error, in our test against measurement.", "Beside the open 4f shell of trivalent Ce, Eu or Yb, the gap in r²SCAN usually opens at the 4f levels, and was 4 to 8 times too narrow in our tests on five oxides.", "r²SCAN can choose the wrong magnetic order, or give one to a crystal that really has none."], "caution": "The crystal's structure or ground state is in some doubt; see the notes after the results.", "structure": {"cell": {"a": 5.86, "b": 5.924, "c": 10.199, "beta": 125.44}, "sites": [["Sr", "4e", 0.2409, 0.0376, 0.7504], ["Eu", "2a", 0, 0, 0], ["Sb", "2d", 0.5, 0, 0.5], ["O", "4e", 0.1884, 0.1961, 0.4587], ["O", "4e", 0.2603, 0.7282, 0.4516], ["O", "4e", 0.3523, 0.0278, 0.2684]], "relaxed_in": "r²SCAN", "starting_structure": "a calculated one from the Open Quantum Materials Database"}, "values": {"filled_shells": {"Eu 5d": {"electrons_per_atom": 1.3, "centre_eV": -2.88, "lower_mark_eV": -4.9, "upper_mark_eV": -1.7}, "Eu 4f": {"electrons_per_atom": 6.2, "centre_eV": -0.95, "lower_mark_eV": -2.0, "upper_mark_eV": -0.2}, "Sb 5s": {"electrons_per_atom": 0.7, "centre_eV": -7.73, "lower_mark_eV": -9.7, "upper_mark_eV": -7.5}, "Sb 5p": {"electrons_per_atom": 1.1, "centre_eV": -4.56, "lower_mark_eV": -4.9, "upper_mark_eV": -4.0}, "O 2p": {"electrons_per_atom": 5.1, "centre_eV": -2.27, "lower_mark_eV": -4.7, "upper_mark_eV": -1.0}}, "shares_within_0.3_eV_of_the_valence_band_top_percent": {"Eu 4f": 71, "O 2p": 26, "Sr 4d": 1, "the rest": 2}, "shares_within_0.3_eV_of_the_conduction_band_bottom_percent": {"Eu 4f": 86, "O 2p": 11, "the rest": 2}, "shares_of_the_highest_filled_state_percent": {"Eu 4f": 55, "O 2p": 43, "the rest": 2}, "shares_of_the_lowest_empty_state_percent": {"Eu 4f": 90, "O 2p": 7, "the rest": 2}, "other_spins_edge_below_the_valence_band_top_eV": 0.83, "other_spins_edge_above_the_conduction_band_bottom_eV": 3.4, "top_and_bottom_have_opposite_spins": false}, "ground_state": {"method": "r²SCAN", "program": "our DFT code", "energy_above_hull_meV_per_atom": 0, "magnetic_order": "ferromagnetic"}, "notes_on_the_results": {"notes": ["The remaining notes are on the crystal's structure and ground state.", "Learned potentials relaxed some other structures of this formula and put them higher, and DFT didn't calculate them, so one may still be lower.", "Its Eu has a moment of about 6 μB, which marks it as trivalent, or nearly so. The real trivalent ion has no moment in its ground state, since its orbital moment, which is left out here, cancels its spin. r²SCAN also puts its one empty majority-spin 4f level at or just above the Fermi level, which closes any real gap or makes it far too narrow."]}, "run_times": {"this_property": ["Our DFT code, r²SCAN single point with density of states, 2 runs (20 atoms, 100 k-points, 700-point k-mesh for the density of states, spin-polarised): 2.3 to 2.4 min each on 16 vCPUs (AMD EPYC).", "Of these, the runs added for the analysis of the shells (methods run: r²SCAN) used 39 vCPU-minutes.", "Of these, the runs added for the analysis of the band edges (methods run: r²SCAN) used 37 vCPU-minutes.", "A calculation may also rest on runs that weren't added for it."]}}